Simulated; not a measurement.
{"series": "Cu(CH3C(CH2)CH3)* → Cu* + CH3C(CH2)CH3*, on the clean faces of conductors", "what_changes": "the face", "about": "These values are gathered from the members' own records, and the series may have further members that aren't given here. A pair of members is compared in the methods that have both. The methods disagree on it if two put it in opposite orders, each by more than any stated margin, and it's otherwise too close to tell if one is within that margin. Signs are counted likewise. A percentage is null where the mean size is within the margin. Agreement between methods doesn't show that they're right.", "quantities": [{"quantity": "the reaction's energy, in eV", "methods_and_checks": ["Plane-wave PAW DFT. rev-vdW-DF2 made the structures and vibrations, from starts that learned potentials proposed, and r²SCAN+rVV10, optB88-vdW and RPBE are single points on those structures. optB88-vdW is close kin to rev-vdW-DF2, so their agreement shows little, and RPBE has no dispersion, so it binds large fragments too weakly. A star marks what is adsorbed. Each fragment is alone in its cell on a clean face, where a film that grows is crowded and rough. Energies are electronic, with no zero-point energy unless they say so. Against 9 binding energies of H, O and small molecules on Ru, Rh and Ir, derived from measurements, the mean absolute error was 0.33 eV (29% of the mean size) in rev-vdW-DF2, 0.49 (43%) in r²SCAN+rVV10, 0.33 (29%) in optB88-vdW and 0.29 (25%) in RPBE. In rev-vdW-DF2, all of them were too strong. RPBE's error is mostly that of NH₃ and two alkanes, which it binds too weakly or not at all. In rev-vdW-DF2, 7 differences between them of over 0.2 eV (0.61 on average) were 25% off, and 100% had the right sign. So rev-vdW-DF2 missed our pass mark (0.2 eV and 25%, with differences under 50% off and 85% right in sign). Trends between faces are barely tested. No measured case had a halogen, a precursor or a large ligand, or was on Mo or a compound. In all 26 whole reactions that were checked against tabulated enthalpies (of metal halides, carbonyls and RuO₄), all four methods put the way from the gaseous precursor to the film too far uphill, by a mean 1.6 to 1.9 eV a molecule (47% to 57% of the mean size). Their spread doesn't show this error, and how it's shared among the steps is unknown."], "members": [{"member": "η₂-CuAl(001)", "rev-vdW-DF2": -0.08, "r²SCAN+rVV10": 0.2, "optB88-vdW": -0.21, "RPBE": 0.14}, {"member": "θ-CuAl₂(001)", "note": "Cu* moves distant atoms of the slab by up to 0.63 Å, so its energy may include a change of the face itself.", "rev-vdW-DF2": 0.04, "r²SCAN+rVV10": -0.09, "optB88-vdW": -0.06, "RPBE": 0.28}, {"member": "θ-CuAl₂(101)", "rev-vdW-DF2": 0.17, "r²SCAN+rVV10": 0.2, "optB88-vdW": 0.15, "RPBE": 0.09}], "agreement": {"margin": 0.05, "all methods but RPBE": {"on_each_member's_sign": {"agree": 1, "disagree": 1, "too_close_to_tell": 1}, "on_each_pair's_order": {"agree": 1, "disagree": 1, "too_close_to_tell": 1}}, "all methods": {"on_each_member's_sign": {"agree": 1, "disagree": 2}, "on_each_pair's_order": {"agree": 0, "disagree": 2, "too_close_to_tell": 1}}, "r²SCAN+rVV10 against rev-vdW-DF2": {"on_each_member's_sign": {"agree": 1, "disagree": 1, "too_close_to_tell": 1}, "on_each_pair's_order": {"agree": 1, "disagree": 1, "too_close_to_tell": 1}, "mean_difference": 0.06, "mean_absolute_difference_as_percent_of_the_mean_size": 151.7, "mean_absolute_difference_in_changes_between_members_as_percent_of_their_mean_size": 164.0}, "optB88-vdW against rev-vdW-DF2": {"on_each_member's_sign": {"agree": 2, "disagree": 0, "too_close_to_tell": 1}, "on_each_pair's_order": {"agree": 3, "disagree": 0}, "mean_difference": -0.0833, "mean_absolute_difference_as_percent_of_the_mean_size": 86.2, "mean_absolute_difference_in_changes_between_members_as_percent_of_their_mean_size": 44.0}, "RPBE against rev-vdW-DF2": {"on_each_member's_sign": {"agree": 1, "disagree": 1, "too_close_to_tell": 1}, "on_each_pair's_order": {"agree": 1, "disagree": 1, "too_close_to_tell": 1}, "mean_difference": 0.127, "mean_absolute_difference_as_percent_of_the_mean_size": 186.2, "mean_absolute_difference_in_changes_between_members_as_percent_of_their_mean_size": 128.0}}}, {"quantity": "the barrier, as the rise from the reactants to the highest of them, the top and the products, in eV", "methods_and_checks": ["Plane-wave PAW DFT. rev-vdW-DF2 made the structures and vibrations, from starts that learned potentials proposed, and r²SCAN+rVV10, optB88-vdW and RPBE are single points on those structures. optB88-vdW is close kin to rev-vdW-DF2, so their agreement shows little, and RPBE has no dispersion, so it binds large fragments too weakly. A star marks what is adsorbed. Each fragment is alone in its cell on a clean face, where a film that grows is crowded and rough. Energies are electronic, with no zero-point energy unless they say so. Against 15 barriers of small molecules on Ru, Rh, Ir and NiAl, derived from measurements (three are those of functionals that match molecular beams, one of them RPBE), the mean absolute error was 0.41 eV (46% of the mean size) in rev-vdW-DF2, 0.50 (55%) in r²SCAN+rVV10, 0.35 (39%) in optB88-vdW and 0.16 (18%) in RPBE. On average rev-vdW-DF2 put the 7 from the gas 0.56 eV (77%) too low, the 5 splittings on the surface 0.29 eV (31%) too low and the 3 recombinations 0.28 eV (22%) too high. In rev-vdW-DF2, 29 differences between them of over 0.2 eV (0.87 on average) were 58% off, and 86% had the right sign. So rev-vdW-DF2 missed our pass mark (0.2 eV and 25%, with differences under 50% off and 85% right in sign). RPBE met it. Trends between faces are barely tested. No measured case had a halogen, a precursor or a large ligand, or was on Mo or a silicide. In all 26 whole reactions that were checked against tabulated enthalpies (of metal halides, carbonyls and RuO₄), all four methods put the way from the gaseous precursor to the film too far uphill, by a mean 1.6 to 1.9 eV a molecule (47% to 57% of the mean size). Their spread doesn't show this error, and how it's shared among the steps is unknown."], "members": [{"member": "η₂-CuAl(001)", "rev-vdW-DF2": 0.98, "r²SCAN+rVV10": 1.15, "optB88-vdW": 0.92, "RPBE": 1.03}, {"member": "θ-CuAl₂(001)", "note": "The saddle's mode hardly changes the reacting Cu–C distance, so it's mainly another motion, such as a turn, a slide or an approach to the slab. Cu* moves distant atoms of the slab by up to 0.63 Å, so its energy may include a change of the face itself. On a rigid slab the saddle has no imaginary mode, so its lowest one is left out of the rates.", "r²SCAN+rVV10": 1.01, "optB88-vdW": 0.79, "RPBE": 0.96}, {"member": "θ-CuAl₂(101)", "r²SCAN+rVV10": 0.61, "optB88-vdW": 0.54, "RPBE": 0.68}]}]}